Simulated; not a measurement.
{"formula": "Na2OsCl6", "space_group": "R-3", "property": "effective masses", "method": {"name": "r²SCAN+rVV10 without spin–orbit coupling or phonons, as the bare bands' conductivity masses, averaged over each edge's carriers at 300 K", "program": "The DFT code and BoltzTraP2 26.3.1"}, "notes": ["A carrier's mass is the harmonic mean over directions.", "The distance to the next band is the least at one k-point, among the states within 0.1 eV of the edge.", "The masses are averaged over magnetic domains.", "Spin–orbit coupling on its heavy atoms can change the masses markedly.", "The moments are held in their order, which a real crystal may have lost at 300 K. Another order, even of nearly the same energy, can halve or double a heavy mass.", "The remaining notes are on the crystal's structure and ground state.", "Without a U, the gap in r²SCAN+rVV10 of a compound with moments on an open d shell can be several times too narrow.", "The magnetic orders were compared without spin–orbit coupling, which is strong on Os, and can change which is lowest.", "r²SCAN+rVV10 can choose the wrong magnetic order, or give one to a crystal that really has none."], "caution": "Some of these results are doubtful; see the notes after them.", "values": {"electron_mass_mₑ": 16, "electron_masses_by_direction_mₑ": {"in the ab plane": 17, "along c": 14}, "electron_density_of_states_mass_mₑ": 9.0, "effective_density_of_conduction_states_at_300_K_per_cm3": 6.7e+20, "distance_to_the_next_conduction_band_of_its_spin_eV": 0.01, "hole_mass_mₑ": 10, "hole_masses_by_direction_mₑ": {"in the ab plane": 10, "along c": 11}, "hole_density_of_states_mass_mₑ": 9.6, "effective_density_of_valence_states_at_300_K_per_cm3": 7.4e+20, "distance_to_the_next_valence_band_of_its_spin_eV": 0.42}, "structure": {"cell": {"a": 6.661, "c": 16.498}, "sites": [["Na", "6c", 0, 0, 0.3059], ["Os", "3a", 0, 0, 0], ["Cl", "18f", 0.0447, 0.3075, 0.0819]], "relaxed_in": "r²SCAN+rVV10", "starting_structure": "a calculated one, made by putting other elements into a structure from the Materials Project or the Crystallography Open Database and relaxing it with the learned potential PET-OMat"}, "ground_state": {"method": "r²SCAN+rVV10", "program": "dft", "energy_above_hull_meV_per_atom": 18, "magnetic_order": "antiferromagnetic"}, "notes_on_the_results": {"notes": ["The gap of these bands, 0.45 eV, is well under HSE06's, 1.59, so their edges may be other states than the real ones, or have other shapes.", "The magnetic cell is twice as large as the crystal's primitive cell. That folds the bands, so the next band can be the same one, brought from another wavevector.", "The remaining notes are on the crystal's structure and ground state.", "The crystal lies 18 meV per atom above another structure of this formula, one from Alexandria in space group P2_1/c.", "In its magnetic order, a distortion strains the crystal by up to 0.9% and shifts atoms by up to 0.02 Å, which is averaged out in the structure that is given.", "By the formula's charges, its Os has four 5d electrons, and in an octahedron spin–orbit coupling usually leaves such an ion with no moment (J = 0). So the real crystal may well have no moments on Os, and no order of them. In our tests K₂OsBr₆ and Ba₂YIrO₆ kept their moments even with the coupling, though both are really non-magnetic (Warzanowski et al., doi:10.1103/PhysRevB.108.125120, 2023; and Hammerath et al., arXiv:1707.06027, 2017)."], "on_the_method": {"known_error": "We have no test on magnets or on bands as narrow as its electrons' and holes', whose masses depend strongly on the functional, and whose real carriers often hop as small polarons."}}, "run_times": {"this_property": ["r²SCAN+rVV10 single point with band energies, 5 runs (18 atoms, 96 k-points, spin-polarised): from 19 s (bands at 1 k-point) to 2.4 min (bands at 320 k-points) on 16 vCPUs, summing to 5.8 min.", "BoltzTraP2, band interpolation and Boltzmann transport (18 atoms, 8 bands, 313 irreducible k-points): 3 s on 4 vCPUs (AMD EPYC).", "Together these used 94 vCPU-minutes."]}}